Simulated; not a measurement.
{"formula": "Ba4SrS5", "space_group": "Immm", "property": "band gap", "method": {"name": "HSE06, without phonons or spin–orbit coupling, but for the values that name the coupling", "program": "dft", "known_error": "In our tests on 150 semiconductors to which it gave 1 to 4 eV, HSE06 missed the measured gap by 0.3 eV on average, and was up to about 1 eV too narrow in ionic ones."}, "notes": ["Coordinates of k are in the reciprocal axes of the conventional cell."], "values": {"band_gap_eV": 3.15, "gap_type": "indirect", "valence_top_at": "Γ", "conduction_bottom_at": "zone-boundary point k = (0, 0, 1)", "least_direct_gap_eV": 3.23, "least_direct_gap_at": "zone-boundary point k = (0, 0, 1)", "band_gap_with_spin_orbit_eV": 3.11}, "structure": {"cell": {"a": 4.46, "b": 6.33, "c": 22.366}, "sites": [["Ba", "4i", 0, 0, 0.1976], ["Ba", "4i", 0, 0, 0.4012], ["Sr", "2a", 0, 0, 0], ["S", "2d", 0.5, 0, 0.5], ["S", "4j", 0.5, 0, 0.094], ["S", "4j", 0.5, 0, 0.2988]], "relaxed_in": "r²SCAN+rVV10", "starting_structure": "a calculated one from the Alexandria database"}, "ground_state": {"method": "r²SCAN+rVV10", "program": "dft", "energy_above_hull_meV_per_atom": 12, "band_gap_eV": 2.54, "magnetic_order": "none"}, "notes_on_the_results": {"notes": ["At their nearest, the two edges' k-points lie 0.28 Å⁻¹ apart.", "The gap with spin–orbit coupling is HSE06's, less the 0.04 eV that the coupling takes from the gap in r²SCAN on this structure."]}, "run_times": {"this_property": ["HSE06 single point with band energies (10 atoms, 25 k-points, bands at 5 k-points): 17 s on 16 vCPUs (AMD EPYC).", "r²SCAN single point, 2 runs (10 atoms): 8 s (25 k-points) and 18 s (120 k-points) on 4 vCPUs (AMD EPYC).", "r²SCAN single point with band energies, 2 runs (10 atoms, 25 k-points): 12 s (bands at 13 k-points) and 20 s (bands at 52 k-points) on 4 vCPUs (AMD EPYC).", "r²SCAN+SOC single point with band energies (10 atoms, 25 k-points, with a search for the band edges over many further k-points): 13 s on 16 vCPUs (AMD EPYC).", "Together these used 12 vCPU-minutes.", "Of these, the runs added for a study of the band edges with spin–orbit coupling (methods run: r²SCAN, r²SCAN+SOC) used 7.3 vCPU-minutes.", "A calculation may also rest on runs that weren't added for it."]}}